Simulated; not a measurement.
{"formula": "Mg14NbCu", "space_group": "P-6m2", "property": "magnetic moments under pressure", "method": {"name": "r²SCAN, from cells of slightly less and more volume with the shape and atoms relaxed, at 0 K", "program": "dft", "known_error": "In our tests of r²SCAN on three strongly magnetic metals, the net moment's fall with pressure was within 12% of the measured one in two of them, but three times too small in YFe₂, and in 29 crystals whose d ln m/d ln V was 1 or more, another meta-GGA found no magnetic order in half, and typically differed by a factor of two in the rest."}, "notes": ["The remaining notes are on the crystal's structure and ground state.", "A non-collinear magnetic order, of which none was calculated, may be lower."], "caution": "The crystal's structure or ground state is in some doubt; see the notes after the results.", "values": {"log_moment_slope_with_log_volume": 7.24, "hydrostatic_bulk_modulus_GPa": 44.0}, "structure": {"cell": {"a": 6.245, "c": 9.926}, "sites": [["Mg", "2g", 0, 0, 0.2436], ["Mg", "3j", 0.8298, 0.1702, 0], ["Mg", "3k", 0.835, 0.165, 0.5], ["Mg", "6n", 0.4925, 0.5075, 0.2542], ["Nb", "1c", "1/3", "2/3", 0], ["Cu", "1d", "1/3", "2/3", 0.5]], "relaxed_in": "r²SCAN", "starting_structure": "a calculated one from the Alexandria database"}, "ground_state": {"method": "r²SCAN", "program": "dft", "energy_above_hull_meV_per_atom": 105, "magnetic_order": "antiferromagnetic"}, "notes_on_the_results": {"notes": ["With 2% less and more volume (steps of 0.02 in ln V), and the shape and atoms relaxed, in the same magnetic order, the pressure changes by +0.91 and −0.85 GPa, which is a bulk modulus of 44.0 GPa. Each 1% of volume changes a by 0.35% and c by 0.29%.", "The integral of the spin density's size, which is 0.16 μB per atom, changes by −15.51% when squeezed and by +13.43% when stretched, so d ln m/d ln V is 7.24.", "The remaining notes are on the crystal's structure and ground state.", "Learned potentials relaxed some other structures of this formula and put them higher, and DFT didn't calculate them, so one may still be lower.", "Only some starts reach its moments, and DFT often gives such a metal moments that the real one lacks, so this one's may not be real."]}, "run_times": {"this_property": ["r²SCAN relaxation in a fixed cell, 8 runs (32 atoms, 135 k-points, spin-polarised): from 82 s (2 steps) to 6.4 min (4 steps) on 16 vCPUs, summing to 29 min."]}}